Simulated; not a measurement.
{"formula": "Al4SnO7", "space_group": "Pmn2_1", "property": "point defect", "of": {"defect": "Al on Sn's site"}, "method": {"name": "r²SCAN supercell at one k-point, searched from several starting structures in PBEsol, corrected for its size, and set against HSE06's band edges", "program": "VASP 6.6.1, with our DFT code for the band edges and the permittivity, and pydefect 0.10.1 for the correction"}, "notes": ["Charges from +1 to −1 were calculated, in a supercell of 96 atoms whose images lie 10.4 Å apart. There, at one mean-value k-point, away from Γ, VASP relaxed nine defect structures with PBEsol, and then, with r²SCAN, the best at each charge that the defect held. A relaxation stops, often at its first step in the second functional, once it is predicted to gain under 4 meV more in the first or 8 meV in the second, and that gain is counted. One that runs out of steps may have up to 50 meV left. The size correction (after Kumagai and Oba) uses a static permittivity of 5.7 to 8.5 by axis.", "The remaining notes are on the crystal's structure and ground state.", "The gap in r²SCAN is typically 20 to 30% too narrow, by our tests."], "caution": "Some of these results are doubtful; see the notes after them.", "values": {"host_band_gap_eV": 4.67, "stable_charges": [1, 0, -1], "transition_levels": [{"charges": "+1/0", "above_valence_band_eV": 2.95, "below_conduction_band_eV": 1.72}, {"charges": "0/-1", "above_valence_band_eV": 4.38, "below_conduction_band_eV": 0.28}], "formation_energy_with_fermi_level_at_valence_band_top_eV": {"+1": 0.31, "0": 3.26, "-1": 7.64}, "formation_energy_with_fermi_level_in_mid_gap_eV": 2.64, "growth_for_these_energies": {"favours_the_defect": "most", "chemical_potentials_from_elements_at_0_K_eV": {"Al": -4.07, "Sn": 0.0}, "in_equilibrium_with": ["the phases into which the crystal would decompose, in its place", "elemental Sn", "solid Al₂O₃ from the Materials Project", "solid SnO₂ from the Materials Project"]}, "unpaired_electrons": {"+1": 0, "0": 1, "-1": 0}, "capture_of_a_carrier": {"charge_before": -1, "captures": "hole", "zero_phonon_line_eV": 4.39, "relaxation_energy_eV": 1.11, "mean_phonon_energy_meV": 62, "huang_rhys_factor": 18.0, "classical_barrier_to_nonradiative_capture_eV": 2.42, "emission_peak_if_radiative_eV": 3.28, "emission_width_at_300_K_eV": 0.68}}, "structure": {"cell": {"a": 12.64, "b": 5.177, "c": 4.966}, "sites": [["Al", "4b", 0.1207, 0.1699, 0], ["Al", "4b", 0.2443, 0.6732, 0.0139], ["Sn", "2a", 0, 0.6663, 0.3401], ["O", "2a", 0, 0.3104, 0.1005], ["O", "4b", 0.1237, 0.8375, 0.0835], ["O", "4b", 0.1479, 0.1957, 0.6646], ["O", "4b", 0.2199, 0.3643, 0.1676]], "relaxed_in": "r²SCAN", "starting_structure": "a calculated one from the Alexandria database"}, "ground_state": {"method": "r²SCAN", "program": "our DFT code", "energy_above_hull_meV_per_atom": 110, "magnetic_order": "none"}, "notes_on_the_results": {"notes": ["Aligned by the mean electrostatic potential, HSE06's valence-band top lies 0.50 eV below r²SCAN's, and its conduction-band bottom 0.22 eV above r²SCAN's, whose gap is 3.95 eV with the supercell's settings. These values leave out spin–orbit coupling, which narrows the ground state's gap by 0.02 eV. Unless it is said below, a deep level stays put while those edges move, so its depth changes by that edge's shift.", "At a charge of −1, it has 3 O at 2.01 Å, where Sn had 3 O at 2.20 Å, and lies 0.3 Å off the site. At a charge of 0, with one unpaired electron and 57% of the atoms' spin on one Al, it has 3 O at 1.85 Å, where Sn had 3 O at 2.20 Å, and lies 0.6 Å off the site. At a charge of +1, it has 3 O at 1.76 Å, where Sn had 3 O at 2.20 Å, and lies 2.0 Å off the site.", "These energies put the crystal 110 meV per atom above its competing phases of other formulas, so it is taken as level with them, which narrows the chemical potentials' range or fixes them.", "At a charge of −1 the defect can capture a hole from the valence-band top, which frees 4.39 eV. The atoms then move, by 2.1 amu^½ Å in mass-weighted distance, and give 1.11 eV to phonons, so the emission peaks at 3.28 eV. Of that relaxation, 0.34 eV is the correction for the cell's size, mostly for the ions' polarisation beyond it. The motion and its forces are only those within the cell. By the forces that set off that motion, the phonons' mean energy is 62 meV, and so the Huang–Rhys factor is 18. That makes the band 0.62 eV wide at half its height in the cold, and 0.68 eV at 300 K. The two states' parabolas cross 2.4 eV up, which is the classical barrier to capture without light. Any error in HSE06's gap passes into these energies. Stiff modes rule the phonons' mean energy, so the Huang–Rhys factor is a lower bound. The hole is taken from its band's edge, though by this method it first traps itself in this crystal, by 0.74 eV, which would lower the zero-phonon line by as much. In our tests in GaN, this method's emission peaks were 0.15 to 0.9 eV too low.", "At a charge of −1 at least one starting structure didn't settle, or rearranged the whole cell, and is left out.", "O₂ is taken as no richer than at 1000 K and 1 bar, and all else is at 0 K. No growth is in equilibrium with so unstable a crystal. Its own atoms' chemical potentials are on average 0.11 eV higher than those that are used, and one element's may be many times that, which would shift the formation energies, but not the levels.", "By this method, the last electron at a charge of −1 is bound hardly more deeply, if at all, than one that traps itself in the perfect crystal, which gains 0.46 eV with its self-interaction avoided. So it may belong or pass to the host, and that charge may not be stable. At a charge of +1 it has moved so far that it is really an interstitial beside a vacancy. Only the nearest neighbours are listed, so longer bonds may be left out. HSE06 often makes so wide a gap too narrow, by a few tenths of an eV or, in the widest, by over 2 eV, so levels may lie further from one edge or both than is given, and one just inside the true gap may be missed. The edges' error also passes into the formation energies of charged states, and of those with a shallow or localised carrier."], "on_the_method": {"known_error": "This sort of defect wasn't checked systematically, but donors' levels deeper than 0.1 eV were 0.4 eV from measured ones on average, and anion vacancies' 0.6 eV; formation energies were 0.5 eV off for Schottky and Frenkel pairs, nearly all in halides, and a like calculation of neutral oxygen vacancies was 0.8 eV off."}}, "run_times": {"this_property": ["Our DFT code, r²SCAN single point (24 atoms, 32 k-points): 14 s on 4 vCPUs (AMD EPYC).", "Our DFT code, HSE06 single point with band energies (24 atoms, 18 k-points, bands at 1 k-point): 74 s on 16 vCPUs (AMD EPYC).", "Our DFT code, r²SCAN single point with band energies (24 atoms, 64 k-points, bands at 4 k-points): 19 s on 4 vCPUs (AMD EPYC).", "Our DFT code, r²SCAN DFPT Γ-point phonons, permittivity and Born charges with their ground state (24 atoms, 32 k-points, further k-points of its own for the field's response): 62 s on 16 vCPUs (AMD EPYC).", "pydefect, finite-size charge corrections, 9 runs: 2 to 3 s each on 4 vCPUs (AMD EPYC), summing to 21 s.", "Its runs, timed or not, include those on the perfect crystal, and any on an element, but not those behind its hull of competing phases."]}}